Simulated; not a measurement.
{"formula": "Sc2Ir", "space_group": "Pnma", "property": "Bader charges", "method": {"name": "r²SCAN, with Bader's analysis of the density", "program": "our DFT code", "known_error": "In our tests on over 100 crystals, our DFT code's and VASP's mean charges of an element differed by 0.01 e in the median, and by about 0.3 e at most, in perchlorates, where our DFT code's match a calculation with all the electrons."}, "notes": ["Sites are numbered by element in the order of the structure's list, and are given only where an element's atoms differ by 0.05 e or more.", "A Bader charge is not an oxidation state: in a salt it's usually smaller, and in an alloy it also counts how the atoms share the space.", "Our own script averages the atoms' charges, and gives any maximum of the density on a bond between two like atoms of a non-metal or metalloid to those atoms.", "Electrons between the atoms, as in an electride, count as an atom's unless the density has a maximum there.", "The values leave out spin–orbit coupling."], "values": {"mean_charges_e": {"Sc": 1.48, "Ir": -2.96}, "charges_of_unlike_sites_e": {"Sc1": 1.52, "Sc2": 1.45}, "mean_basin_volumes_Å3": {"Sc": 11.9, "Ir": 36.0}}, "structure": {"cell": {"a": 6.796, "b": 4.197, "c": 8.39}, "sites": [["Sc", "4c", 0.0097, 0.25, 0.1629], ["Sc", "4c", 0.1454, 0.25, 0.5751], ["Ir", "4c", 0.2446, 0.25, 0.8987]], "relaxed_in": "r²SCAN", "starting_structure": "a calculated one from the Alexandria database"}, "ground_state": {"method": "r²SCAN", "program": "our DFT code", "energy_above_hull_meV_per_atom": 25, "magnetic_order": "none"}, "run_times": {"this_property": ["Our DFT code, r²SCAN single point with Bader charges (12 atoms, 360 k-points): 57 s on 4 vCPUs (Intel Xeon)."]}}